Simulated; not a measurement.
{"formula": "ScPtSb", "space_group": "F-43m", "property": "point defect", "of": {"defect": "Te on Sb's site"}, "method": {"name": "DD-RSH-CAM supercell at one k-point, with the atoms held where r²SCAN left them after a search in PBEsol, and corrected for its size", "program": "VASP 6.6.1, with our DFT code for the band gap and the permittivities, our DFT code for the step to the valence-band top, and pydefect 0.10.1 for the correction", "known_error": "Seventeen donors' levels were 0.19 eV from measured ones on average, but the six deeper than 0.1 eV were 0.4 off and the worst 1.7. Any check of this hybrid's levels against measurement, here or in the notes, used r²SCAN's step from the supercell's highest filled level to the valence-band top. None was repeated with the hybrid's own step, which is used here. That step is calculated in our DFT code, and is taken to be the same in VASP."}, "notes": ["Charges from +1 to −1 were calculated, in a supercell of 48 atoms whose images lie 11.0 Å apart. There, at one mean-value k-point, away from Γ, VASP relaxed eight defect structures with PBEsol, and then, with r²SCAN, the best at each charge that the defect held. A relaxation stops, often at its first step in the second functional, once it is predicted to gain under 4 meV more in the first or 8 meV in the second, and that gain is counted. One that runs out of steps may have up to 50 meV left. The size correction (after Kumagai and Oba) uses a static permittivity of 18.7.", "Only the nearest neighbours are listed, so longer bonds may be left out.", "A shallow level's depth isn't the hybrid's own, since the model takes its mass and permittivity from the study in r²SCAN.", "The remaining notes are on the crystal's structure and ground state.", "With spin–orbit coupling a gap in r²SCAN is usually too narrow, so it needn't be nearer the real one than the gap without."], "caution": "Some of these results are doubtful; see the notes after them.", "structure": {"cell": {"a": 6.352}, "sites": [["Sc", "4a", 0, 0, 0], ["Pt", "4c", 0.25, 0.25, 0.25], ["Sb", "4b", 0.5, 0.5, 0.5]], "relaxed_in": "r²SCAN", "starting_structure": "a calculated one from the Materials Project"}, "values": {"host_band_gap_eV": 0.75, "stable_charges": null, "transition_levels": [{"charges": "+1/0", "above_valence_band_eV": 0.71, "below_conduction_band_eV": 0.04, "kind": "shallow donor"}]}, "ground_state": {"method": "r²SCAN", "program": "our DFT code", "energy_above_hull_meV_per_atom": 0, "magnetic_order": "none"}, "notes_on_the_results": {"notes": ["VASP then ran DD-RSH-CAM on two of the defect's structures and on the perfect cell, with the atoms held. Those are the states that were stable in r²SCAN or might become so, and the hybrid hasn't tested any other charge. The valence-band top is the perfect cell's highest level, moved by DD-RSH-CAM's own step from its k-point to the true top, and the gap of 0.8 eV is DD-RSH-CAM's by our DFT code. These values leave out spin–orbit coupling, which narrows the ground state's gap by 0.16 eV. The step from the perfect cell's highest filled level to the valence-band top is 0.58 eV, by two DD-RSH-CAM runs in our DFT code on r²SCAN's structures: the perfect supercell at its one k-point, and the crystal's own cell on a k-mesh. Having only one k-point shifts that level, usually downwards through the exact exchange, and counting the step from it cancels that error. DD-RSH-CAM's share of exact exchange falls from 100% at short range to 6% at long range, which is the inverse of the crystal's electronic permittivity, and is half way between at 0.4 Å. Where a band edge is made of d levels whose shell isn't full, DD-RSH-CAM's gap can be far too wide: by 1 to 3 eV in the monoxides from MnO to NiO (Liu et al., 2020, J. Phys.: Condens. Matter 32, 015502). In our tests it is 0.7 eV too wide in TiO₂, whose shell is empty, and in LiCoO₂, whose cobalt has no moment, it is 6.5 eV where HSE06 gives 4.2.", "The level (+1/0) is shallow: no deeper state of its electron was found, and a hydrogen-like model with a calculated band mass of 1.1 free-electron masses binds it by roughly 0.044 eV.", "Counting from the valence-band top, the study from r²SCAN's energies, in HSE06's gap of 0.9 eV, has (+1/0) shallow, about 0.044 eV from the conduction-band bottom by a hydrogen-like model.", "At a charge of +1, it has 4 Pt at 2.77 Å and 6 Sc at 3.20 Å, where Sb had 4 Pt at 2.75 Å and 6 Sc at 3.18 Å.", "In DD-RSH-CAM some of the charge is in a band at a charge of 0, so that state is left out.", "This method can miss carriers that trap themselves on low-spin Co in its oxides, so it may miss one on Pt here, and a shallow level may in truth be deep. At a charge of −1 the extra electrons spread widely from each of the search's usual starting structures that settled in PBEsol, whose conduction band lies too low. So four distorted starting structures were relaxed again at a k-point where that band lies 0.34 eV higher. None gave a settled structure with those electrons localised in the gap. A DX centre isn't ruled out.", "These further numbers aren't settled. A state at a charge of 0 isn't counted, since some of the charge is in a band. If it is counted, then by DD-RSH-CAM's own states, at +1 and 0, (+1/0) lies 0.21 eV below the conduction-band bottom. The energy of so spread an electron depends on the cell. At its one k-point, the perfect crystal's lowest empty level lies 0.04 eV above the conduction-band bottom, and the electron gains up to 0.12 eV by exchange with itself.", "This study doesn't settle the stable charges, so no value is given for them.", "The remaining notes are on the crystal's structure and ground state.", "Without spin–orbit coupling, a narrow gap in r²SCAN of a compound of Sb, Te, Hg or Tl can be too wide as well as too narrow."]}, "run_times": {"this_property": ["Our DFT code, r²SCAN DFPT permittivity and Born charges with their ground state (3 atoms, 7×7×7 k-mesh, further k-points of its own for the field's response): 14 s on 4 vCPUs (AMD EPYC).", "Our DFT code, RPA@r²SCAN dielectric matrix at one q-point with its ground state (3 atoms, 2×2×2 k-mesh, 575 empty bands, 150 eV screening cutoff): 5 s on 4 vCPUs (AMD EPYC).", "Our DFT code, DD-RSH-CAM single point (3 atoms, 6×6×6 k-mesh): 14 s on 16 vCPUs (AMD EPYC).", "Our DFT code, r²SCAN single point (3 atoms, 5×5×5 k-mesh): 4 s on 4 vCPUs (Intel Xeon).", "Our DFT code, HSE06 single point (3 atoms, 6×6×6 k-mesh): 6 s on 16 vCPUs (AMD EPYC).", "Our DFT code, r²SCAN single point with band energies (3 atoms, 7×7×7 k-mesh, bands at 4 k-points): 6 s on 4 vCPUs (AMD EPYC).", "Our DFT code, r²SCAN DFPT Γ-point phonons, permittivity and Born charges with their ground state (3 atoms, 7×7×7 k-mesh, further k-points of its own for the field's response): 21 s on 4 vCPUs (Intel Xeon).", "pydefect, finite-size charge corrections, 8 runs: 1 to 3 s each on 4 vCPUs, summing to 14 s.", "Our DFT code, DD-RSH-CAM single point of the perfect supercell for the step to the valence-band top (48 atoms, 1 k-point): 40 s on 16 vCPUs (Intel Xeon).", "Our DFT code, DD-RSH-CAM single point with band edges for the step to the valence-band top (3 atoms, 392 k-points): 26 s on 16 vCPUs (Intel Xeon).", "Its runs, timed or not, include those on the perfect crystal, and the semilocal search for the defect's structures."]}}